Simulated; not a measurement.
{"formula": "MoS2", "space_group": "R3m", "property": "point defect", "of": {"defect": "Nb on Mo's site"}, "method": {"name": "HSE06 supercell at one k-point, with the atoms relaxed from where r²SCAN+rVV10 left them after a search in PBEsol, and corrected for its size, with r²SCAN+rVV10's changes of energy in a larger supercell of 96 atoms", "program": "VASP 6.6.1, with our DFT code for the band gap and the permittivities, our DFT code for the step to the valence-band top and the gap's change on relaxing, and pydefect 0.10.1 for the correction", "known_error": "Only two deep acceptors' levels were checked, which were 0.06 and 0.13 eV deeper than measured; those tests had no larger supercell and no relaxation in the hybrid. Any check of this hybrid's levels against measurement, here or in the notes, used r²SCAN's step from the supercell's highest filled level to the valence-band top. None was repeated with the hybrid's own step, which is used here. That step is calculated in our DFT code, and is taken to be the same in VASP."}, "notes": ["Charges from +1 to −1 were calculated, in a supercell of 48 atoms whose images lie 9.6 Å apart. There, at one mean-value k-point, away from Γ, VASP relaxed ten defect structures with PBEsol, and then, with r²SCAN+rVV10, the best at each charge that the defect held. A relaxation stops, often at its first step in the second functional, once it is predicted to gain under 4 meV more in the first or 8 meV in the second, and that gain is counted. One that runs out of steps may have up to 50 meV left. The size correction (after Kumagai and Oba) uses a static permittivity of 5.9 to 15.0 by axis.", "Where Nb has a partly filled d or f shell, its levels are less sure, since its starting structures and spins are r²SCAN's, and a hybrid too can misplace such a shell.", "Only the nearest neighbours are listed, so longer bonds may be left out.", "A shallow level's depth isn't the hybrid's own, since the model takes its mass and permittivity from the study in r²SCAN."], "caution": "The crystal's structure or ground state is in some doubt; see the notes after the results.", "values": {"host_band_gap_eV": 1.28, "stable_charges": [0, -1], "transition_levels": [{"charges": "0/-1", "above_valence_band_eV": 0.08, "below_conduction_band_eV": 1.2, "kind": "shallow acceptor"}]}, "structure": {"cell": {"a": 3.175, "c": 18.582}, "sites": [["Mo", "3a", 0, 0, 0], ["S", "3a", 0, 0, 0.2497], ["S", "3a", 0, 0, 0.417]], "relaxed_in": "r²SCAN+rVV10", "starting_structure": "a measured one from the Crystallography Open Database"}, "ground_state": {"method": "r²SCAN+rVV10", "program": "our DFT code", "energy_above_hull_meV_per_atom": 0, "magnetic_order": "none"}, "notes_on_the_results": {"notes": ["VASP then relaxed the perfect cell and three of the defect's structures in HSE06, on the same lattice but without dispersion forces. The perfect cell's atoms moved by up to 0.02 Å, which gained 0.16 eV, and the defect's structures were given the same moves beforehand. The valence-band top is the perfect cell's highest level, moved by HSE06's own step from its k-point to the true top. The gap of 1.28 eV is HSE06's by our DFT code on r²SCAN's structure, less the 0.14 eV by which relaxing narrowed it in the crystal's own cell. The step from the perfect cell's highest filled level to the valence-band top is 0.59 eV, by two HSE06 runs in our DFT code: the relaxed perfect supercell at its one k-point, and the crystal's own cell on a k-mesh, with its atoms given that part of the supercell's moves which keeps the crystal's symmetry. Having only one k-point shifts that level, usually downwards through the exact exchange, and counting the step from it cancels that error.", "With r²SCAN+rVV10, VASP also relaxed the states that are stable or nearly so in a larger supercell, of 96 atoms whose images lie 12.7 Å apart, and corrected them likewise. That changed their energies by −0.16 eV at 0 and +0.08 eV at −1. HSE06 wasn't run in that cell, and its energies at those charges are given the same changes.", "As the Fermi level rises through the gap, the defect's charge goes from 0 to −1. (0/−1) is shallow: no deeper state of its hole was found, and a hydrogen-like model with a calculated band mass of 0.74 free-electron masses binds it by roughly 0.083 eV. No positive state was found to be stable in the gap (though the crossing (+1/−1) lies only 0.29 eV inside the valence band).", "Counting from the valence-band top, the study from r²SCAN+rVV10's energies, in HSE06's gap of 1.42 eV on r²SCAN's structure, has (0/−1) shallow, about 0.083 eV from the valence-band top by a hydrogen-like model. That study's figures are by VASP.", "At a charge of −1, it has 6 S at 2.44 Å, where Mo had 6 S at 2.39 Å.", "The defect's own relaxation in HSE06 gained 0.00 eV at +1, 0.00 eV at 0 and 0.00 eV at −1.", "The remaining notes are on the crystal's structure and ground state.", "At its size, the gap in r²SCAN+rVV10 is typically 20 to 40% too narrow, by our tests, and can be under half the real one."]}, "run_times": {"this_property": ["Our DFT code, r²SCAN single point, 2 runs (3 atoms): 2 s (196 k-points) and 3 s (722 k-points) on 4 vCPUs (AMD EPYC).", "Our DFT code, r²SCAN single point with band energies, 3 runs (3 atoms): from 6 s (196 k-points, bands at 38 k-points) to 9 s (196 k-points, bands at 151 k-points) on 4 vCPUs (AMD EPYC), summing to 23 s.", "Our DFT code, HSE06 single point with band energies (3 atoms, 432 k-points, bands at 2 k-points): 18 s on 16 vCPUs (AMD EPYC).", "Our DFT code, r²SCAN DFPT Γ-point phonons, permittivity and Born charges with their ground state (3 atoms, 338 k-points, further k-points of its own for the field's response): 28 s on 4 vCPUs (AMD EPYC).", "pydefect, finite-size charge corrections, 13 runs: 2 to 3 s each on 4 vCPUs, summing to 27 s.", "Our DFT code, HSE06 single point of the perfect supercell for the step to the valence-band top (48 atoms, 1 k-point): 14 s on 16 vCPUs (Intel Xeon).", "Our DFT code, HSE06 single point with band edges, on the relaxed atoms, for the step to the valence-band top (3 atoms, 324 k-points): 12 s on 16 vCPUs (Intel Xeon).", "Our DFT code, HSE06 single point with band edges for the step to the valence-band top (3 atoms, 324 k-points): 8 s on 16 vCPUs (Intel Xeon).", "Its runs, timed or not, include those on the perfect crystal, and the semilocal search for the defect's structures."]}}